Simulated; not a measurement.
{"formula": "Ce3Ru2In3", "space_group": "C2/m", "property": "a calculation that gave no result", "of": {"calculation": "small strains"}, "method": {"name": "small strains, for the crystal as relaxed in r²SCAN", "program": "The DFT code for the ground state"}, "notes": ["The remaining notes are on the crystal's structure and ground state.", "r²SCAN leaves the 4f electron of trivalent Ce at the Fermi level, which can make an insulator a metal. A partly filled 4f shell has several states in r²SCAN, and a calculation can end in one that is up to 0.1 eV per atom above the lowest.", "r²SCAN can give a metal moments that are too large, or that the real one lacks, and can choose the wrong order."], "caution": "The crystal's structure or ground state is in some doubt; see the notes after the results.", "structure": {"cell": {"a": 16.544, "b": 4.868, "c": 4.923, "beta": 95.93}, "sites": [["Ce", "2a", 0, 0, 0], ["Ce", "4i", 0.1733, 0, 0.5638], ["Ru", "4i", 0.2098, 0, 0.138], ["In", "2d", 0, 0.5, 0.5], ["In", "4i", 0.3668, 0, 0.9695]], "relaxed_in": "r²SCAN", "starting_structure": "a calculated one from the Materials Project"}, "ground_state": {"method": "r²SCAN", "program": "dft", "energy_above_hull_meV_per_atom": 1, "magnetic_order": "ferromagnetic", "kind_of_order_is_decided_in_this_method": false}, "notes_on_the_results": {"notes": ["A strained cell's electrons did not reach self-consistency.", "The remaining notes are on the crystal's structure and ground state.", "The magnetic order is undecided, since the lowest states are too close to rank with confidence."]}, "run_times": {"this_calculation": ["r²SCAN relaxation in a fixed cell for the elastic constants, with its SCF unconverged, 6 runs (8 atoms, 12×12×12 k-mesh, spin-polarised): 8.8 to 26 min each on 16 vCPUs (AMD EPYC), summing to 97 min.", "r²SCAN relaxation in a fixed cell for the elastic constants, 2 runs (8 atoms, 12×12×12 k-mesh, spin-polarised, 7 steps): 36 to 49 min each on 16 vCPUs (AMD EPYC).", "Together these used 48 vCPU-hours."]}}